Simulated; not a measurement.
{"series": "the passivants of one O vacancy (at O203, a vacancy of O) in a stack of amorphous Al₂O₃ on ZnO(11-20), by the passivant", "what_changes": "the passivant", "about": "These values are gathered from the members' own records, and the series may have further members that aren't given here. A pair of members is compared in the methods that have both. The methods disagree on it if two put it in opposite orders, each by more than any stated margin, and it's otherwise too close to tell if one is within that margin. Signs are counted likewise. A percentage is null where the mean size is within the margin. Agreement between methods doesn't show that they're right.", "quantities": [{"quantity": "the binding energy against the free atoms or radicals, in eV, with the Fermi level at mid-gap in ZnO", "methods_and_checks": ["Plane-wave PAW DFT, with waves that fade out about a cutoff of 510 eV and end at 561, the one k-point (¼, ¼, ¼) and 0.01 eV of Gaussian smearing. The meta-GGA r²SCAN and the screened hybrid HSE06 each relaxed all the atoms, at a fixed lattice. The learned potential PET-MAD proposed the forms. Each defect is in its lowest held charge, and a group such as OH is whole unless a note says otherwise. A layer's band edges are calculated apart, in the same functional on a k-mesh, and lined up by the potential at its inner atoms. They are the bulk material's, and lack a thin layer's confinement, though a monolayer's are those of the lone sheet. A crystal's have r²SCAN's shift from spin–orbit coupling, which nothing else has, and a glass's lie in the tails of its bands. Against 10 measured activation energies of H₂'s reaction with dangling bonds and of the H's loss, with zero-point terms, HSE06 was 0.35 eV off on average (16% of their size). That missed our marks, but beat predicting no change between like cases. The others' mean misses were: HISS 0.36 eV (17%), r²SCAN 0.39 eV (18%). At the Si and Ge of a channel, its barriers counted from H₂ in the gas were on average 0.33 eV too low (21%), and its energies to free an H atom 0.48 eV too high (18%). Some of the measured barriers count from H₂ dissolved in the oxide, which could move that first error by 0.1 eV (6%) either way. Those are all in Si, SiGe, SiC or SiO₂, and no other material's, passivant's or step's energy was checked. r²SCAN's anharmonic X–H stretches were on average 2.6% from 12 measured ones, some of them on free surfaces. That failed our check, as it did no better between like cases than predicting no change. Against 10 measured levels of dangling bonds at Si and SiC under SiO₂, HSE06 was 0.58 eV off on average (28% of the gap). That failed our check, as it did no better between like cases than predicting no change. On Si its +1/0 levels were on average 0.31 eV too low (28%), and its 0/−1 levels 0.13 eV too high (12%). On SiC those of a C adatom over a second-layer C, which may not be the measured centre, were 2.01 eV too high (62%). Against 46 measured levels of main-group defects in bulk crystals, placed in the middle of such stacks' channels, HSE06 gave a value for 43, and was 0.13 eV off on average (7% of the gap). That missed our marks, but beat predicting no change between like cases. Against 24 measured levels of transition metals placed likewise, HSE06 was 0.18 eV off on average (13% of the gap). That passed our check. Against 9 measured levels in insulators, which are less surely assigned, HSE06 gave a value for 7, and was 0.54 eV off on average (8% of the insulator's calculated gap), mostly too low. That missed our marks, but beat predicting no change between like cases. Against 36 measured valence offsets at insulators, HSE06 was 0.73 eV off on average (36% of their size), mostly too low. That missed our marks, but beat predicting no change between like cases. HSE06's isotropic hyperfine couplings were a median of 22% from 9 measured ones. That missed our marks, but beat predicting no change between like cases. For amorphous Al₂O₃ on ZnO(11-20), the HSE06 barrier for holes from ZnO into amorphous Al₂O₃, as a mean over its interfaces, is 0.93 eV (85%) under the median of 2 laboratories' measurements. On amorphous Al₂O₃ on ZnO(11-20): The disorder of so small a cell leaves a built-in field of about 0.7 V/nm in the film, in HSE06, which shifts its levels with depth."], "members": [{"member": "2 H", "note": "At mid-gap HSE06 has the charge +2 when bare, and +4 with the passivant. In HSE06's charge +4 the passivant has left the vacancy's neighbours, and bonds only to O250 and O127. That charge's energies and levels are those of the open vacancy with the passivant beside it. In HSE06's charge +3 the passivant has left the vacancy's neighbours, and bonds only to O250 and O127. That charge's energies and levels are those of the open vacancy with the passivant beside it. This site's other passivants may count from the higher form, so their energies needn't compare with these. With the passivant: In r²SCAN charge +4 lies 0.64 eV lower, by its relaxation alone, once the defect has moved to a site nearby, which isn't counted here.", "HSE06": 6.57, "HISS": 6.71, "r²SCAN": 6.55}, {"member": "H", "note": "At mid-gap HSE06 has the charge +2 when bare, and +3 with the passivant. In HSE06's charge +3 the passivant has left the vacancy's neighbours, and bonds only to O206. That charge's energies and levels are those of the open vacancy with the passivant beside it. In HSE06's charge +2 the passivant has left the vacancy's neighbours, and bonds only to O206. That charge's energies and levels are those of the open vacancy with the passivant beside it. In HSE06's charge +1 the passivant has left the vacancy's neighbours, and bonds only to O206. That charge's energies and levels are those of the open vacancy with the passivant beside it. This site's other passivants may count from the higher form, so their energies needn't compare with these.", "HSE06": 3.72, "HISS": 3.7, "r²SCAN": 3.47}, {"member": "N", "note": "At mid-gap HSE06 has the charge +2 when bare, and −1 with the passivant. With the passivant: In HSE06 these atoms have left their sites in the clean stack, by up to 3.0 Å: in charge +5, +4 and +3, Al133 and O188; in charge +2, O188. The energies and levels of such a charge include that rearrangement. With the passivant: In HSE06's charge +5, +4 and +3 the stack has rebonded well beyond the defect, and an atom over 5 Å away has moved by over 1 Å. Its energy and levels include that rearrangement. With the passivant: In HSE06 the far atoms' potential fits the model of charge +5 and +4 poorly, so its correction is less sure.", "HSE06": 3.03, "HISS": 2.7, "r²SCAN": 4.14}], "agreement": {"margin": 0.05, "all methods": {"on_each_member's_sign": {"agree": 3, "disagree": 0}, "on_each_pair's_order": {"agree": 2, "disagree": 1}}, "HISS against HSE06": {"on_each_member's_sign": {"agree": 3, "disagree": 0}, "on_each_pair's_order": {"agree": 3, "disagree": 0}, "mean_difference": -0.07, "mean_absolute_difference_as_percent_of_the_mean_size": 3.7, "mean_absolute_difference_in_changes_between_members_as_percent_of_their_mean_size": 13.3}, "r²SCAN against HSE06": {"on_each_member's_sign": {"agree": 3, "disagree": 0}, "on_each_pair's_order": {"agree": 2, "disagree": 1}, "mean_difference": 0.28, "mean_absolute_difference_as_percent_of_the_mean_size": 10.4, "mean_absolute_difference_in_changes_between_members_as_percent_of_their_mean_size": 38.4}}}, {"quantity": "the energy that passivation takes up, in eV, with atoms exchanged with their elements and the Fermi level at mid-gap in ZnO"}, {"quantity": "the level +4/+3 with the passivant, in eV over the valence edge of ZnO", "methods_and_checks": ["Plane-wave PAW DFT, with waves that fade out about a cutoff of 510 eV and end at 561, the one k-point (¼, ¼, ¼) and 0.01 eV of Gaussian smearing. The meta-GGA r²SCAN and the screened hybrid HSE06 each relaxed all the atoms, at a fixed lattice. The learned potential PET-MAD proposed the forms. Each defect is in its lowest held charge, and a group such as OH is whole unless a note says otherwise. A layer's band edges are calculated apart, in the same functional on a k-mesh, and lined up by the potential at its inner atoms. They are the bulk material's, and lack a thin layer's confinement, though a monolayer's are those of the lone sheet. A crystal's have r²SCAN's shift from spin–orbit coupling, which nothing else has, and a glass's lie in the tails of its bands. Against 10 measured activation energies of H₂'s reaction with dangling bonds and of the H's loss, with zero-point terms, HSE06 was 0.35 eV off on average (16% of their size). That missed our marks, but beat predicting no change between like cases. The others' mean misses were: HISS 0.36 eV (17%), r²SCAN 0.39 eV (18%). At the Si and Ge of a channel, its barriers counted from H₂ in the gas were on average 0.33 eV too low (21%), and its energies to free an H atom 0.48 eV too high (18%). Some of the measured barriers count from H₂ dissolved in the oxide, which could move that first error by 0.1 eV (6%) either way. Those are all in Si, SiGe, SiC or SiO₂, and no other material's, passivant's or step's energy was checked. r²SCAN's anharmonic X–H stretches were on average 2.6% from 12 measured ones, some of them on free surfaces. That failed our check, as it did no better between like cases than predicting no change. Against 10 measured levels of dangling bonds at Si and SiC under SiO₂, HSE06 was 0.58 eV off on average (28% of the gap). That failed our check, as it did no better between like cases than predicting no change. On Si its +1/0 levels were on average 0.31 eV too low (28%), and its 0/−1 levels 0.13 eV too high (12%). On SiC those of a C adatom over a second-layer C, which may not be the measured centre, were 2.01 eV too high (62%). Against 46 measured levels of main-group defects in bulk crystals, placed in the middle of such stacks' channels, HSE06 gave a value for 43, and was 0.13 eV off on average (7% of the gap). That missed our marks, but beat predicting no change between like cases. Against 24 measured levels of transition metals placed likewise, HSE06 was 0.18 eV off on average (13% of the gap). That passed our check. Against 9 measured levels in insulators, which are less surely assigned, HSE06 gave a value for 7, and was 0.54 eV off on average (8% of the insulator's calculated gap), mostly too low. That missed our marks, but beat predicting no change between like cases. Against 36 measured valence offsets at insulators, HSE06 was 0.73 eV off on average (36% of their size), mostly too low. That missed our marks, but beat predicting no change between like cases. HSE06's isotropic hyperfine couplings were a median of 22% from 9 measured ones. That missed our marks, but beat predicting no change between like cases. For amorphous Al₂O₃ on ZnO(11-20), the HSE06 barrier for holes from ZnO into amorphous Al₂O₃, as a mean over its interfaces, is 0.93 eV (85%) under the median of 2 laboratories' measurements. On amorphous Al₂O₃ on ZnO(11-20): The disorder of so small a cell leaves a built-in field of about 0.7 V/nm in the film, in HSE06, which shifts its levels with depth."], "members": [{"member": "2 H", "note": "In HSE06 these two charges are never the lowest together. In HSE06's charge +4 the passivant has left the vacancy's neighbours, and bonds only to O250 and O127. That charge's energies and levels are those of the open vacancy with the passivant beside it. In HSE06's charge +3 the passivant has left the vacancy's neighbours, and bonds only to O250 and O127. That charge's energies and levels are those of the open vacancy with the passivant beside it. This site's other passivants may count from the higher form, so their energies needn't compare with these. With the passivant: In r²SCAN charge +4 lies 0.64 eV lower, by its relaxation alone, once the defect has moved to a site nearby, which isn't counted here.", "HSE06": 1.7, "HISS": 2.25, "TASK": 0.62, "r²SCAN": 0.73}, {"member": "N", "note": "In HSE06 these two charges are never the lowest together. With the passivant: In HSE06 these atoms have left their sites in the clean stack, by up to 3.0 Å: in charge +5, +4 and +3, Al133 and O188; in charge +2, O188. The energies and levels of such a charge include that rearrangement. With the passivant: In HSE06's charge +5, +4 and +3 the stack has rebonded well beyond the defect, and an atom over 5 Å away has moved by over 1 Å. Its energy and levels include that rearrangement. With the passivant: In HSE06 the far atoms' potential fits the model of charge +5 and +4 poorly, so its correction is less sure.", "HSE06": -0.11, "HISS": 0.17}]}, {"quantity": "the level +3/+2 with the passivant, in eV over the valence edge of ZnO", "methods_and_checks": ["Plane-wave PAW DFT, with waves that fade out about a cutoff of 510 eV and end at 561, the one k-point (¼, ¼, ¼) and 0.01 eV of Gaussian smearing. The meta-GGA r²SCAN and the screened hybrid HSE06 each relaxed all the atoms, at a fixed lattice. The learned potential PET-MAD proposed the forms. Each defect is in its lowest held charge, and a group such as OH is whole unless a note says otherwise. A layer's band edges are calculated apart, in the same functional on a k-mesh, and lined up by the potential at its inner atoms. They are the bulk material's, and lack a thin layer's confinement, though a monolayer's are those of the lone sheet. A crystal's have r²SCAN's shift from spin–orbit coupling, which nothing else has, and a glass's lie in the tails of its bands. Against 10 measured activation energies of H₂'s reaction with dangling bonds and of the H's loss, with zero-point terms, HSE06 was 0.35 eV off on average (16% of their size). That missed our marks, but beat predicting no change between like cases. The others' mean misses were: HISS 0.36 eV (17%), r²SCAN 0.39 eV (18%). At the Si and Ge of a channel, its barriers counted from H₂ in the gas were on average 0.33 eV too low (21%), and its energies to free an H atom 0.48 eV too high (18%). Some of the measured barriers count from H₂ dissolved in the oxide, which could move that first error by 0.1 eV (6%) either way. Those are all in Si, SiGe, SiC or SiO₂, and no other material's, passivant's or step's energy was checked. r²SCAN's anharmonic X–H stretches were on average 2.6% from 12 measured ones, some of them on free surfaces. That failed our check, as it did no better between like cases than predicting no change. Against 10 measured levels of dangling bonds at Si and SiC under SiO₂, HSE06 was 0.58 eV off on average (28% of the gap). That failed our check, as it did no better between like cases than predicting no change. On Si its +1/0 levels were on average 0.31 eV too low (28%), and its 0/−1 levels 0.13 eV too high (12%). On SiC those of a C adatom over a second-layer C, which may not be the measured centre, were 2.01 eV too high (62%). Against 46 measured levels of main-group defects in bulk crystals, placed in the middle of such stacks' channels, HSE06 gave a value for 43, and was 0.13 eV off on average (7% of the gap). That missed our marks, but beat predicting no change between like cases. Against 24 measured levels of transition metals placed likewise, HSE06 was 0.18 eV off on average (13% of the gap). That passed our check. Against 9 measured levels in insulators, which are less surely assigned, HSE06 gave a value for 7, and was 0.54 eV off on average (8% of the insulator's calculated gap), mostly too low. That missed our marks, but beat predicting no change between like cases. Against 36 measured valence offsets at insulators, HSE06 was 0.73 eV off on average (36% of their size), mostly too low. That missed our marks, but beat predicting no change between like cases. HSE06's isotropic hyperfine couplings were a median of 22% from 9 measured ones. That missed our marks, but beat predicting no change between like cases. For amorphous Al₂O₃ on ZnO(11-20), the HSE06 barrier for holes from ZnO into amorphous Al₂O₃, as a mean over its interfaces, is 0.93 eV (85%) under the median of 2 laboratories' measurements. On amorphous Al₂O₃ on ZnO(11-20): The disorder of so small a cell leaves a built-in field of about 0.7 V/nm in the film, in HSE06, which shifts its levels with depth."], "members": [{"member": "2 H", "note": "In HSE06 these two charges are never the lowest together. In HSE06's charge +4 the passivant has left the vacancy's neighbours, and bonds only to O250 and O127. That charge's energies and levels are those of the open vacancy with the passivant beside it. In HSE06's charge +3 the passivant has left the vacancy's neighbours, and bonds only to O250 and O127. That charge's energies and levels are those of the open vacancy with the passivant beside it. This site's other passivants may count from the higher form, so their energies needn't compare with these. With the passivant: In r²SCAN charge +4 lies 0.64 eV lower, by its relaxation alone, once the defect has moved to a site nearby, which isn't counted here.", "HSE06": 0.98, "HISS": 1.47, "TASK": -0.35, "r²SCAN": -0.02}, {"member": "H", "note": "In HSE06 these two charges are never the lowest together. In HSE06's charge +3 the passivant has left the vacancy's neighbours, and bonds only to O206. That charge's energies and levels are those of the open vacancy with the passivant beside it. In HSE06's charge +2 the passivant has left the vacancy's neighbours, and bonds only to O206. That charge's energies and levels are those of the open vacancy with the passivant beside it. In HSE06's charge +1 the passivant has left the vacancy's neighbours, and bonds only to O206. That charge's energies and levels are those of the open vacancy with the passivant beside it. This site's other passivants may count from the higher form, so their energies needn't compare with these.", "HSE06": 2.23, "HISS": 2.73, "TASK": 1.43, "r²SCAN": 1.29}, {"member": "N", "note": "With the passivant: In HSE06 these atoms have left their sites in the clean stack, by up to 3.0 Å: in charge +5, +4 and +3, Al133 and O188; in charge +2, O188. The energies and levels of such a charge include that rearrangement. With the passivant: In HSE06's charge +5, +4 and +3 the stack has rebonded well beyond the defect, and an atom over 5 Å away has moved by over 1 Å. Its energy and levels include that rearrangement. With the passivant: In HSE06 the far atoms' potential fits the model of charge +5 and +4 poorly, so its correction is less sure.", "r²SCAN": 0.0}]}, {"quantity": "the level +2/+1 with the passivant, in eV over the valence edge of ZnO", "methods_and_checks": ["Plane-wave PAW DFT, with waves that fade out about a cutoff of 510 eV and end at 561, the one k-point (¼, ¼, ¼) and 0.01 eV of Gaussian smearing. The meta-GGA r²SCAN and the screened hybrid HSE06 each relaxed all the atoms, at a fixed lattice. The learned potential PET-MAD proposed the forms. Each defect is in its lowest held charge, and a group such as OH is whole unless a note says otherwise. A layer's band edges are calculated apart, in the same functional on a k-mesh, and lined up by the potential at its inner atoms. They are the bulk material's, and lack a thin layer's confinement, though a monolayer's are those of the lone sheet. A crystal's have r²SCAN's shift from spin–orbit coupling, which nothing else has, and a glass's lie in the tails of its bands. Against 10 measured activation energies of H₂'s reaction with dangling bonds and of the H's loss, with zero-point terms, HSE06 was 0.35 eV off on average (16% of their size). That missed our marks, but beat predicting no change between like cases. The others' mean misses were: HISS 0.36 eV (17%), r²SCAN 0.39 eV (18%). At the Si and Ge of a channel, its barriers counted from H₂ in the gas were on average 0.33 eV too low (21%), and its energies to free an H atom 0.48 eV too high (18%). Some of the measured barriers count from H₂ dissolved in the oxide, which could move that first error by 0.1 eV (6%) either way. Those are all in Si, SiGe, SiC or SiO₂, and no other material's, passivant's or step's energy was checked. r²SCAN's anharmonic X–H stretches were on average 2.6% from 12 measured ones, some of them on free surfaces. That failed our check, as it did no better between like cases than predicting no change. Against 10 measured levels of dangling bonds at Si and SiC under SiO₂, HSE06 was 0.58 eV off on average (28% of the gap). That failed our check, as it did no better between like cases than predicting no change. On Si its +1/0 levels were on average 0.31 eV too low (28%), and its 0/−1 levels 0.13 eV too high (12%). On SiC those of a C adatom over a second-layer C, which may not be the measured centre, were 2.01 eV too high (62%). Against 46 measured levels of main-group defects in bulk crystals, placed in the middle of such stacks' channels, HSE06 gave a value for 43, and was 0.13 eV off on average (7% of the gap). That missed our marks, but beat predicting no change between like cases. Against 24 measured levels of transition metals placed likewise, HSE06 was 0.18 eV off on average (13% of the gap). That passed our check. Against 9 measured levels in insulators, which are less surely assigned, HSE06 gave a value for 7, and was 0.54 eV off on average (8% of the insulator's calculated gap), mostly too low. That missed our marks, but beat predicting no change between like cases. Against 36 measured valence offsets at insulators, HSE06 was 0.73 eV off on average (36% of their size), mostly too low. That missed our marks, but beat predicting no change between like cases. HSE06's isotropic hyperfine couplings were a median of 22% from 9 measured ones. That missed our marks, but beat predicting no change between like cases. For amorphous Al₂O₃ on ZnO(11-20), the HSE06 barrier for holes from ZnO into amorphous Al₂O₃, as a mean over its interfaces, is 0.93 eV (85%) under the median of 2 laboratories' measurements. On amorphous Al₂O₃ on ZnO(11-20): The disorder of so small a cell leaves a built-in field of about 0.7 V/nm in the film, in HSE06, which shifts its levels with depth."], "members": [{"member": "2 H", "note": "In HSE06 these two charges are never the lowest together. In HSE06's charge +4 the passivant has left the vacancy's neighbours, and bonds only to O250 and O127. That charge's energies and levels are those of the open vacancy with the passivant beside it. In HSE06's charge +3 the passivant has left the vacancy's neighbours, and bonds only to O250 and O127. That charge's energies and levels are those of the open vacancy with the passivant beside it. This site's other passivants may count from the higher form, so their energies needn't compare with these. With the passivant: In r²SCAN charge +4 lies 0.64 eV lower, by its relaxation alone, once the defect has moved to a site nearby, which isn't counted here.", "HSE06": 5.32, "HISS": 5.84, "TASK": 4.62, "r²SCAN": 4.13}, {"member": "H", "note": "In HSE06 these two charges are never the lowest together. In HSE06's charge +3 the passivant has left the vacancy's neighbours, and bonds only to O206. That charge's energies and levels are those of the open vacancy with the passivant beside it. In HSE06's charge +2 the passivant has left the vacancy's neighbours, and bonds only to O206. That charge's energies and levels are those of the open vacancy with the passivant beside it. In HSE06's charge +1 the passivant has left the vacancy's neighbours, and bonds only to O206. That charge's energies and levels are those of the open vacancy with the passivant beside it. This site's other passivants may count from the higher form, so their energies needn't compare with these.", "HSE06": 1.58, "TASK": 0.54, "r²SCAN": 0.62}, {"member": "N", "note": "In HSE06 these two charges are never the lowest together. With the passivant: In HSE06 these atoms have left their sites in the clean stack, by up to 3.0 Å: in charge +5, +4 and +3, Al133 and O188; in charge +2, O188. The energies and levels of such a charge include that rearrangement. With the passivant: In HSE06's charge +5, +4 and +3 the stack has rebonded well beyond the defect, and an atom over 5 Å away has moved by over 1 Å. Its energy and levels include that rearrangement. With the passivant: In HSE06 the far atoms' potential fits the model of charge +5 and +4 poorly, so its correction is less sure.", "HSE06": 1.52, "HISS": 2.12, "TASK": 0.66, "r²SCAN": 0.47}]}, {"quantity": "the level +2/0 with the passivant, in eV over the valence edge of ZnO", "methods_and_checks": ["Plane-wave PAW DFT, with waves that fade out about a cutoff of 510 eV and end at 561, the one k-point (¼, ¼, ¼) and 0.01 eV of Gaussian smearing. The meta-GGA r²SCAN and the screened hybrid HSE06 each relaxed all the atoms, at a fixed lattice. The learned potential PET-MAD proposed the forms. Each defect is in its lowest held charge, and a group such as OH is whole unless a note says otherwise. A layer's band edges are calculated apart, in the same functional on a k-mesh, and lined up by the potential at its inner atoms. They are the bulk material's, and lack a thin layer's confinement, though a monolayer's are those of the lone sheet. A crystal's have r²SCAN's shift from spin–orbit coupling, which nothing else has, and a glass's lie in the tails of its bands. Against 10 measured activation energies of H₂'s reaction with dangling bonds and of the H's loss, with zero-point terms, HSE06 was 0.35 eV off on average (16% of their size). That missed our marks, but beat predicting no change between like cases. The others' mean misses were: HISS 0.36 eV (17%), r²SCAN 0.39 eV (18%). At the Si and Ge of a channel, its barriers counted from H₂ in the gas were on average 0.33 eV too low (21%), and its energies to free an H atom 0.48 eV too high (18%). Some of the measured barriers count from H₂ dissolved in the oxide, which could move that first error by 0.1 eV (6%) either way. Those are all in Si, SiGe, SiC or SiO₂, and no other material's, passivant's or step's energy was checked. r²SCAN's anharmonic X–H stretches were on average 2.6% from 12 measured ones, some of them on free surfaces. That failed our check, as it did no better between like cases than predicting no change. Against 10 measured levels of dangling bonds at Si and SiC under SiO₂, HSE06 was 0.58 eV off on average (28% of the gap). That failed our check, as it did no better between like cases than predicting no change. On Si its +1/0 levels were on average 0.31 eV too low (28%), and its 0/−1 levels 0.13 eV too high (12%). On SiC those of a C adatom over a second-layer C, which may not be the measured centre, were 2.01 eV too high (62%). Against 46 measured levels of main-group defects in bulk crystals, placed in the middle of such stacks' channels, HSE06 gave a value for 43, and was 0.13 eV off on average (7% of the gap). That missed our marks, but beat predicting no change between like cases. Against 24 measured levels of transition metals placed likewise, HSE06 was 0.18 eV off on average (13% of the gap). That passed our check. Against 9 measured levels in insulators, which are less surely assigned, HSE06 gave a value for 7, and was 0.54 eV off on average (8% of the insulator's calculated gap), mostly too low. That missed our marks, but beat predicting no change between like cases. Against 36 measured valence offsets at insulators, HSE06 was 0.73 eV off on average (36% of their size), mostly too low. That missed our marks, but beat predicting no change between like cases. HSE06's isotropic hyperfine couplings were a median of 22% from 9 measured ones. That missed our marks, but beat predicting no change between like cases. For amorphous Al₂O₃ on ZnO(11-20), the HSE06 barrier for holes from ZnO into amorphous Al₂O₃, as a mean over its interfaces, is 0.93 eV (85%) under the median of 2 laboratories' measurements. On amorphous Al₂O₃ on ZnO(11-20): The disorder of so small a cell leaves a built-in field of about 0.7 V/nm in the film, in HSE06, which shifts its levels with depth."], "members": [{"member": "2 H", "note": "In HSE06's charge +4 the passivant has left the vacancy's neighbours, and bonds only to O250 and O127. That charge's energies and levels are those of the open vacancy with the passivant beside it. In HSE06's charge +3 the passivant has left the vacancy's neighbours, and bonds only to O250 and O127. That charge's energies and levels are those of the open vacancy with the passivant beside it. This site's other passivants may count from the higher form, so their energies needn't compare with these. With the passivant: In r²SCAN charge +4 lies 0.64 eV lower, by its relaxation alone, once the defect has moved to a site nearby, which isn't counted here.", "HSE06": 3.15, "HISS": 3.66, "TASK": 2.23, "r²SCAN": 2.13}, {"member": "N", "note": "With the passivant: In HSE06 these atoms have left their sites in the clean stack, by up to 3.0 Å: in charge +5, +4 and +3, Al133 and O188; in charge +2, O188. The energies and levels of such a charge include that rearrangement. With the passivant: In HSE06's charge +5, +4 and +3 the stack has rebonded well beyond the defect, and an atom over 5 Å away has moved by over 1 Å. Its energy and levels include that rearrangement. With the passivant: In HSE06 the far atoms' potential fits the model of charge +5 and +4 poorly, so its correction is less sure.", "HSE06": 1.25, "HISS": 1.77, "TASK": 0.09, "r²SCAN": 0.12}], "agreement": {"margin": 0.05, "HISS against HSE06": {"on_each_member's_sign": {"agree": 2, "disagree": 0}, "on_each_pair's_order": {"agree": 1, "disagree": 0}, "mean_difference": 0.515, "mean_absolute_difference_as_percent_of_the_mean_size": 23.4, "mean_absolute_difference_in_changes_between_members_as_percent_of_their_mean_size": 0.5}, "TASK against HSE06": {"on_each_member's_sign": {"agree": 2, "disagree": 0}, "on_each_pair's_order": {"agree": 1, "disagree": 0}, "mean_difference": -1.04, "mean_absolute_difference_as_percent_of_the_mean_size": 47.3, "mean_absolute_difference_in_changes_between_members_as_percent_of_their_mean_size": 12.6}, "r²SCAN against HSE06": {"on_each_member's_sign": {"agree": 2, "disagree": 0}, "on_each_pair's_order": {"agree": 1, "disagree": 0}, "mean_difference": -1.07, "mean_absolute_difference_as_percent_of_the_mean_size": 48.9, "mean_absolute_difference_in_changes_between_members_as_percent_of_their_mean_size": 5.8}}}, {"quantity": "the level +1/0 with the passivant, in eV over the valence edge of ZnO", "methods_and_checks": ["Plane-wave PAW DFT, with waves that fade out about a cutoff of 510 eV and end at 561, the one k-point (¼, ¼, ¼) and 0.01 eV of Gaussian smearing. The meta-GGA r²SCAN and the screened hybrid HSE06 each relaxed all the atoms, at a fixed lattice. The learned potential PET-MAD proposed the forms. Each defect is in its lowest held charge, and a group such as OH is whole unless a note says otherwise. A layer's band edges are calculated apart, in the same functional on a k-mesh, and lined up by the potential at its inner atoms. They are the bulk material's, and lack a thin layer's confinement, though a monolayer's are those of the lone sheet. A crystal's have r²SCAN's shift from spin–orbit coupling, which nothing else has, and a glass's lie in the tails of its bands. Against 10 measured activation energies of H₂'s reaction with dangling bonds and of the H's loss, with zero-point terms, HSE06 was 0.35 eV off on average (16% of their size). That missed our marks, but beat predicting no change between like cases. The others' mean misses were: HISS 0.36 eV (17%), r²SCAN 0.39 eV (18%). At the Si and Ge of a channel, its barriers counted from H₂ in the gas were on average 0.33 eV too low (21%), and its energies to free an H atom 0.48 eV too high (18%). Some of the measured barriers count from H₂ dissolved in the oxide, which could move that first error by 0.1 eV (6%) either way. Those are all in Si, SiGe, SiC or SiO₂, and no other material's, passivant's or step's energy was checked. r²SCAN's anharmonic X–H stretches were on average 2.6% from 12 measured ones, some of them on free surfaces. That failed our check, as it did no better between like cases than predicting no change. Against 10 measured levels of dangling bonds at Si and SiC under SiO₂, HSE06 was 0.58 eV off on average (28% of the gap). That failed our check, as it did no better between like cases than predicting no change. On Si its +1/0 levels were on average 0.31 eV too low (28%), and its 0/−1 levels 0.13 eV too high (12%). On SiC those of a C adatom over a second-layer C, which may not be the measured centre, were 2.01 eV too high (62%). Against 46 measured levels of main-group defects in bulk crystals, placed in the middle of such stacks' channels, HSE06 gave a value for 43, and was 0.13 eV off on average (7% of the gap). That missed our marks, but beat predicting no change between like cases. Against 24 measured levels of transition metals placed likewise, HSE06 was 0.18 eV off on average (13% of the gap). That passed our check. Against 9 measured levels in insulators, which are less surely assigned, HSE06 gave a value for 7, and was 0.54 eV off on average (8% of the insulator's calculated gap), mostly too low. That missed our marks, but beat predicting no change between like cases. Against 36 measured valence offsets at insulators, HSE06 was 0.73 eV off on average (36% of their size), mostly too low. That missed our marks, but beat predicting no change between like cases. HSE06's isotropic hyperfine couplings were a median of 22% from 9 measured ones. That missed our marks, but beat predicting no change between like cases. For amorphous Al₂O₃ on ZnO(11-20), the HSE06 barrier for holes from ZnO into amorphous Al₂O₃, as a mean over its interfaces, is 0.93 eV (85%) under the median of 2 laboratories' measurements. On amorphous Al₂O₃ on ZnO(11-20): The disorder of so small a cell leaves a built-in field of about 0.7 V/nm in the film, in HSE06, which shifts its levels with depth."], "members": [{"member": "2 H", "note": "In HSE06 these two charges are never the lowest together. In HSE06's charge +4 the passivant has left the vacancy's neighbours, and bonds only to O250 and O127. That charge's energies and levels are those of the open vacancy with the passivant beside it. In HSE06's charge +3 the passivant has left the vacancy's neighbours, and bonds only to O250 and O127. That charge's energies and levels are those of the open vacancy with the passivant beside it. This site's other passivants may count from the higher form, so their energies needn't compare with these. With the passivant: In r²SCAN charge +4 lies 0.64 eV lower, by its relaxation alone, once the defect has moved to a site nearby, which isn't counted here.", "HSE06": 0.99, "HISS": 1.48, "TASK": -0.16, "r²SCAN": 0.12}, {"member": "N", "note": "In HSE06 these two charges are never the lowest together. With the passivant: In HSE06 these atoms have left their sites in the clean stack, by up to 3.0 Å: in charge +5, +4 and +3, Al133 and O188; in charge +2, O188. The energies and levels of such a charge include that rearrangement. With the passivant: In HSE06's charge +5, +4 and +3 the stack has rebonded well beyond the defect, and an atom over 5 Å away has moved by over 1 Å. Its energy and levels include that rearrangement. With the passivant: In HSE06 the far atoms' potential fits the model of charge +5 and +4 poorly, so its correction is less sure.", "HSE06": 0.98, "HISS": 1.42, "TASK": -0.47, "r²SCAN": -0.24}], "agreement": {"margin": 0.05, "HISS against HSE06": {"on_each_member's_sign": {"agree": 2, "disagree": 0}, "on_each_pair's_order": {"agree": 0, "disagree": 0, "too_close_to_tell": 1}, "mean_difference": 0.465, "mean_absolute_difference_as_percent_of_the_mean_size": 47.2, "mean_absolute_difference_in_changes_between_members_as_percent_of_their_mean_size": null}, "TASK against HSE06": {"on_each_member's_sign": {"agree": 0, "disagree": 2}, "on_each_pair's_order": {"agree": 0, "disagree": 0, "too_close_to_tell": 1}, "mean_difference": -1.3, "mean_absolute_difference_as_percent_of_the_mean_size": 132.0, "mean_absolute_difference_in_changes_between_members_as_percent_of_their_mean_size": null}, "r²SCAN against HSE06": {"on_each_member's_sign": {"agree": 1, "disagree": 1}, "on_each_pair's_order": {"agree": 0, "disagree": 0, "too_close_to_tell": 1}, "mean_difference": -1.04, "mean_absolute_difference_as_percent_of_the_mean_size": 106.1, "mean_absolute_difference_in_changes_between_members_as_percent_of_their_mean_size": null}}}]}